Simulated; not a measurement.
{"formula": "SrNiZn3", "space_group": "Pm-3m", "property": "electric field gradients and quadrupole couplings", "method": {"name": "r²SCAN", "program": "dft", "known_error": "In our tests on 74 crystals, 83 quadrupole couplings of various elements lay typically 10% from the measured ones, and within 25% four times in five, though small ones can be far off."}, "notes": ["The gradients are for atoms at rest. Vzz is the tensor's principal value of largest size. A coupling is the size of eQVzz/h, for the isotope's tabulated quadrupole moment Q (Stone, IAEA, INDC(NDS)-0833, 2021)."], "values": {"sites": {"Sr": {"Vzz_1e21_V_per_m2": 0.0}, "Ni": {"Vzz_1e21_V_per_m2": 0.0}, "Zn": {"Vzz_1e21_V_per_m2": -11.5, "asymmetry": 0.0, "Vzz_axis": "along ⟨100⟩ (towards a neighbouring Ni)", "isotope": "67Zn", "quadrupole_coupling_size_MHz": 33.9, "highest_NQR_line_MHz": 10.2}}}, "structure": {"cell": {"a": 4.628}, "sites": [["Sr", "1a", 0, 0, 0], ["Ni", "1b", 0.5, 0.5, 0.5], ["Zn", "3c", 0, 0.5, 0.5]], "relaxed_in": "r²SCAN", "starting_structure": "a calculated one from the Alexandria database"}, "ground_state": {"method": "r²SCAN", "program": "dft", "energy_above_hull_meV_per_atom": 58, "magnetic_order": "none"}, "notes_on_the_results": {"notes": ["Among the atoms of Zn, Vzz lies along 3 different directions."]}, "run_times": {"this_property": ["r²SCAN single point with electric field gradients, 2 runs (5 atoms): 15 s (2,048 k-points) and 25 s (4,000 k-points) on 4 vCPUs (Intel Xeon)."]}}